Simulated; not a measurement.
{"formula": "Na3Y(CO3)3", "space_group": "Ama2", "property": "piezoelectric response", "method": {"name": "r²SCAN, from the Berry phases and stresses of strained cells, the Born charges and the vibrations at Γ, at 0 K", "program": "dft", "known_error": "In our tests of r²SCAN on three crystals like wurtzite, d₃₃ was 2 to 20% from the measured one, and a soft crystal's coefficients, or those whose electrons' and atoms' parts largely cancel, can be much further off."}, "notes": ["The coefficients are the independent ones of one domain, in Voigt's notation, with x along a and y in the plane of a and b. e is for a held strain, and d for a free crystal. Both change sign in the inverted crystal.", "The remaining notes are on the crystal's structure and ground state.", "The gap in r²SCAN is typically 20 to 30% too narrow, by our tests."], "values": {"largest_longitudinal_e_C_per_m2": 0.3, "largest_longitudinal_d_pC_per_N": 3.6, "largest_shear_d_pC_per_N": 8.1, "size_of_hydrostatic_d_pC_per_N": 0.8, "largest_longitudinal_g_mV_m_per_N": 64.4, "largest_thickness_coupling_k2_percent": 1.3, "largest_shear_thickness_coupling_k2_percent": 3.9, "largest_clamped_film_e31f_C_per_m2": 0.32, "largest_harvesting_figure_GPa": 1.7, "e_C_per_m2": {"e15": -0.1, "e24": -0.27, "e31": -0.16, "e32": -0.28, "e33": 0.07}, "d_pC_per_N": {"d15": -3.5, "d24": -8.1, "d31": -1.5, "d32": -2.7, "d33": 3.3}, "elastic_constants_GPa": {"C11": 155, "C12": 39.2, "C13": 51.8, "C22": 142, "C23": 48.1, "C33": 83.2, "C44": 32.8, "C55": 30.1, "C66": 30.6}}, "structure": {"cell": {"a": 9.85, "b": 10.883, "c": 7.03}, "sites": [["Na", "4a", 0, 0, 0], ["Na", "4b", 0.25, 0.0189, 0.3154], ["Na", "4b", 0.25, 0.2967, 0.4292], ["Y", "4b", 0.25, 0.2281, 0.9279], ["C", "4b", 0.25, 0.0129, 0.7019], ["C", "8c", 0.0016, 0.293, 0.7553], ["O", "4b", 0.25, 0.0116, 0.888], ["O", "4b", 0.25, 0.1183, 0.6208], ["O", "4b", 0.25, 0.4126, 0.1079], ["O", "8c", 0.0135, 0.191, 0.8434], ["O", "8c", 0.1099, 0.3586, 0.732], ["O", "8c", 0.1139, 0.1686, 0.1957]], "relaxed_in": "r²SCAN", "starting_structure": "a measured one from the Crystallography Open Database"}, "ground_state": {"method": "r²SCAN", "program": "dft", "energy_above_hull_meV_per_atom": 0, "magnetic_order": "none"}, "notes_on_the_results": {"notes": ["The longitudinal e is largest in size along (x, y, z) = (0.00, 0.83, 0.55), at −0.30 C/m². Of that, +0.01 comes from the electrons with the atoms held, and −0.31 from the atoms' shifts.", "A plate's most nearly longitudinal thickness vibration has a coupling k² of up to 1.3%, with the plate's normal along (x, y, z) = (0.00, 0.79, 0.61). Along it, the static permittivity with the cell held is 6.2, and the stiffness against stretching is 120 GPa. A shear thickness vibration's k² is up to 3.9%, with the normal along b. Its motion is along (x, y, z) = (0.00, 0.00, 1.00), with an e of 0.27 C/m² in size and a stiffness at zero field of 32.8 GPa. The static permittivity along that normal is 5.9.", "In a film that its substrate holds in the plane, the transverse coefficient e₃₁,f, which is the charge on its faces for a stretch in the plane, is up to 0.32 C/m² in size, with the film's normal along c. With that normal, e₃₁,f is −0.32 C/m² for a stretch along (x, y, z) = (0.00, 1.00, 0.00), against −0.21 for one across that. Of the −0.32, +0.14 comes from the electrons with the atoms held, and −0.46 from the atoms' shifts. The harvesting figure e₃₁,f²/ε is up to 1.7 GPa, with the normal along c, where the film's relative permittivity is 6.8.", "In size, the largest longitudinal d is 3.6 pC/N, along (x, y, z) = (0.00, 0.86, 0.50). The largest voltage coefficient g of a plate with electrodes on its faces, which is d over the free crystal's permittivity, both along its normal, is 64.4 mV m/N, along (x, y, z) = (0.00, 0.87, 0.49). The largest shear coefficient of any cut is 8.1 pC/N in size, with the field along b, and the shear in a plane that contains the field. The hydrostatic coefficient, which is the polarisation that an equal pressure on all sides gives, is 0.8 pC/N in size. For a field along the polar axis, in whichever sense gives the larger result, the least of the three principal strain coefficients is −2.7 pC/N."]}, "run_times": {"this_property": ["r²SCAN DFPT Γ-point phonons, permittivity and Born charges with their ground state (32 atoms, 32 k-points, further k-points of its own for the field's response): 66 s on 16 vCPUs (AMD EPYC).", "r²SCAN single point with Berry-phase polarisation (32 atoms, 48 k-points): 51 s on 4 vCPUs (Intel Xeon).", "r²SCAN single point with Berry-phase polarisation, 6 runs (32 atoms, 48 k-points): 7 to 18 s each on 16 vCPUs, summing to 60 s.", "Together these used 37 vCPU-minutes."]}}